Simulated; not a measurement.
{"formula": "RbPb3Cl7", "space_group": "C2/m", "property": "refractive index and optical absorption", "method": {"name": "r²SCAN+rVV10 by independent particles, moved to HSE06's gap, without excitons, local fields, phonons or spin–orbit coupling", "program": "dft", "known_error": "In our tests on 54 crystals with direct gaps over 1.2 eV, it missed the refractive index measured below the gap by 3% on average, while Abbe numbers were about a quarter too high, and absorption near the edge was often only half the measured."}, "notes": ["If p, d or f levels of Pb form a band edge, spin–orbit coupling mixes them, which can shrink the spread between polarisations.", "The onsets share the error of HSE06's gap. In our tests on ten halides of Tl or Pb, HSE06 without spin–orbit coupling missed the measured gap by 0.3 eV on average, either way.", "In our tests on five halides of Tl or Pb, HSE06's gap with the coupling was 0.4 to 1.0 eV narrower than the measured one.", "Coordinates of k are in the reciprocal axes of the conventional cell.", "The remaining notes are on the crystal's structure and ground state.", "Without spin–orbit coupling, the gap in r²SCAN+rVV10 of a halide of Tl or Pb is typically about 10% too narrow.", "With spin–orbit coupling a gap in r²SCAN+rVV10 is usually too narrow, so it needn't be nearer the real one than the gap without."], "caution": "Some of these results are doubtful; see the notes after them.", "values": {"refractive_index_at_long_wavelengths": 2.02, "electronic_permittivity": 4.08, "refractive_index_at_589_nm": 2.09, "refractive_index_at_589_nm_by_polarisation": {"at 7° from c": 2.05, "nearly perpendicular to the bc plane": 2.07, "along b": 2.15}, "birefringence_at_long_wavelengths": 0.085, "birefringence_at_589_nm": 0.102, "abbe_number": 20, "onset_of_direct_absorption_at_1_per_μm_eV": 4.3, "onset_above_band_gap_eV": 0.26, "onset_of_direct_absorption_at_10_per_μm_eV": 4.48, "direct_absorption_at_589_nm_per_μm": 0, "efficiency_of_an_ideal_solar_cell_0.5_μm_thick_by_direct_absorption_percent": 0.0}, "structure": {"cell": {"a": 9.034, "b": 10.609, "c": 7.088, "beta": 107.45}, "sites": [["Rb", "2a", 0, 0, 0], ["Pb", "2b", 0, 0.5, 0], ["Pb", "4h", 0, 0.2698, 0.5], ["Cl", "2c", 0, 0, 0.5], ["Cl", "4i", 0.3454, 0, 0.2953], ["Cl", "8j", 0.1785, 0.2921, 0.2194]], "relaxed_in": "r²SCAN+rVV10", "starting_structure": "a calculated one from the Alexandria database"}, "ground_state": {"method": "r²SCAN+rVV10", "program": "dft", "energy_above_hull_meV_per_atom": 64, "magnetic_order": "none"}, "notes_on_the_results": {"notes": ["Every transition is moved up by 0.58 eV, which makes the least direct gap 4.29 eV, as in HSE06. The band gap in HSE06 is 4.05 eV, and without phonons nothing is absorbed between the two.", "The transition across r²SCAN+rVV10's least direct gap, at a point near k = (0.01, 0.43, 0.47), is allowed: its Kane energy 2|p|²/m is 1.22 eV, as a mean over polarisations.", "Some polarisation reaches 1 per μm at 4.29 eV, and at 4.48 eV all of them do, a spread of 0.19 eV. The first polarisation lies along b and the last at 35° from c, 90° apart.", "Up to 11 eV, the mean ε₂, smoothed by 0.1 eV, has a peak of 7.5 at 6.1 eV.", "Spin–orbit coupling, which is left out, narrows the least direct gap by 0.61 eV, and may move the onsets by as much."]}, "run_times": {"this_property": ["HSE06 single point with band energies (11 atoms, 18 k-points, bands at 8 k-points): 22 s on 16 vCPUs (Intel Xeon).", "r²SCAN+rVV10 single point with independent-particle optics (11 atoms, 48 k-points, 108 bands, k·p interpolation between the k-points): 67 s on 4 vCPUs (Intel Xeon).", "r²SCAN+rVV10 single point with independent-particle optics (11 atoms, 48 k-points, 1 k-point for the optics, 28 empty bands): 40 s on 4 vCPUs (Intel Xeon).", "Together these used 13 vCPU-minutes."]}}